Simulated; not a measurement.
{"formula": "RbLi2F3", "space_group": "I4/mmm", "property": "band gap under pressure", "method": {"name": "r²SCAN, from cells of slightly less and more volume with the shape and atoms relaxed, at 0 K", "program": "dft", "known_error": "In our tests of r²SCAN on nine mostly stiff crystals without moments, the gap's dE/d ln V was on average 1.0 eV from the measured one and its dE/dP 7 meV per GPa, though a soft crystal's error per GPa can be many times that."}, "notes": ["The remaining notes are on the crystal's structure and ground state.", "The gap of a halide in r²SCAN is typically 25 to 35% too narrow, by our tests."], "structure": {"cell": {"a": 3.858, "c": 9.776}, "sites": [["Rb", "2a", 0, 0, 0], ["Li", "4e", 0, 0, 0.3077], ["F", "2b", 0, 0, 0.5], ["F", "4d", 0, 0.5, 0.25]], "relaxed_in": "r²SCAN", "starting_structure": "a calculated one from the Alexandria database"}, "values": {"gap_slope_with_pressure_meV_per_GPa": 155, "gap_slope_with_log_volume_eV": -7.99, "least_direct_gap_slope_with_log_volume_eV": -7.63, "hydrostatic_bulk_modulus_GPa": 51.4}, "ground_state": {"method": "r²SCAN", "program": "dft", "energy_above_hull_meV_per_atom": 17, "band_gap_eV": 8.24, "magnetic_order": "none"}, "notes_on_the_results": {"notes": ["With 2% less and more volume (steps of 0.02 in ln V), and the shape and atoms relaxed, the pressure changes by +1.07 and −0.98 GPa, which is a bulk modulus of 51.4 GPa. Each 1% of volume changes a by 0.28% and c by 0.44%.", "The r²SCAN gap changes by +163 meV when squeezed and by −157 meV when stretched, so dE/d ln V is −7.99 eV and dE/dP is 155.4 meV per GPa.", "The least direct gap changes by +155 meV when squeezed and by −151 meV when stretched, so its dE/d ln V is −7.63 eV and its dE/dP is 148.3 meV per GPa."]}, "run_times": {"this_property": ["r²SCAN relaxation in a fixed cell, 5 runs (6 atoms, 512 k-points): from 6 s (1 step) to 8 s (3 steps) on 4 vCPUs (Intel Xeon), summing to 37 s.", "r²SCAN single point with band energies, 3 runs (6 atoms, 147 k-points, bands at 50 k-points): 4 to 6 s each on 4 vCPUs (Intel Xeon), summing to 15 s.", "Together these used 3.5 vCPU-minutes."]}}